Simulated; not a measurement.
{"formula": "La4Si2O7Se3", "space_group": "I4_1/amd", "property": "point defect", "of": {"defect": "P on Si's site"}, "method": {"name": "DD-RSH-CAM supercell at one k-point, with the atoms held where r²SCAN left them after a search in PBEsol, and corrected for its size", "program": "VASP 6.6.1, with our DFT code for the band gap and the permittivities, and pydefect 0.10.1 for the correction", "known_error": "Seventeen donors' levels were 0.19 eV from measured ones on average, but the six deeper than 0.1 eV were 0.4 off and the worst 1.7."}, "notes": ["Charges from +1 to −1 were calculated, in a supercell of 64 atoms whose images lie 11.4 Å apart. There, at one mean-value k-point, away from Γ, VASP relaxed eleven defect structures with PBEsol, and then, with r²SCAN, the best at each charge that the defect held. A relaxation stops, often at its first step in the second functional, once it is predicted to gain under 4 meV more in the first or 8 meV in the second, and that gain is counted. One that runs out of steps may have up to 50 meV left. The size correction (after Kumagai and Oba) uses a static permittivity of 17.6 to 18.1 by axis.", "VASP then ran DD-RSH-CAM on four of the defect's structures and on the perfect cell, with the atoms held. Those are the states that were stable in r²SCAN or might become so, and the hybrid hasn't tested any other charge. The valence-band top is the perfect cell's highest level, moved by r²SCAN's step from its k-point to the true top, and the gap of 3.9 eV is DD-RSH-CAM's by our DFT code. DD-RSH-CAM's share of exact exchange falls from 100% at short range to 19% at long range, which is the inverse of the crystal's electronic permittivity, and is half way between at 0.4 Å.", "Only the nearest neighbours are listed, so longer bonds may be left out.", "In our tests on nine oxides of Zn, Cd or main-group metals, DD-RSH-CAM's gap was always wider than the measured one, by 0.7 eV on average. So this gap may be too wide, and levels may lie nearer one edge or both than is given.", "The remaining notes are on the crystal's structure and ground state.", "The gap in r²SCAN is typically 20 to 30% too narrow, by our tests."], "caution": "Some of these results are doubtful; see the notes after them.", "structure": {"origin_choice": 2, "cell": {"a": 12.307, "c": 14.75}, "sites": [["La", "16g", 0.1719, 0.4219, 0.875], ["La", "16h", 0, 0.0094, 0.3343], ["Si", "16h", 0, 0.1266, 0.0944], ["O", "8e", 0, 0.25, 0.1376], ["O", "16h", 0, 0.0274, 0.1698], ["O", "32i", 0.1155, 0.1098, 0.0421], ["Se", "4a", 0, 0.75, 0.125], ["Se", "4b", 0, 0.25, 0.375], ["Se", "16f", 0.3529, 0, 0]], "relaxed_in": "r²SCAN", "starting_structure": "a calculated one from the Materials Project"}, "values": {"host_band_gap_eV": 3.89, "stable_charges": [1, -1], "transition_levels": [{"charges": "+1/-1", "above_valence_band_eV": 3.2, "below_conduction_band_eV": 0.7}]}, "ground_state": {"method": "r²SCAN", "program": "our DFT code", "energy_above_hull_meV_per_atom": 0, "magnetic_order": "none"}, "notes_on_the_results": {"notes": ["As the Fermi level rises through the gap, the defect's charge goes from +1 to −1. (+1/−1) lies 3.20 eV above the valence-band top and 0.70 eV below the conduction-band bottom. It takes more than one electron at once (negative U), and there the charge 0 lies 0.54 eV higher.", "Counting from the valence-band top, the study from r²SCAN's energies, in HSE06's gap of 3.3 eV, has (+1/−1) at 2.54 eV. That puts (+1/−1) 0.78 eV below HSE06's conduction-band bottom.", "At a charge of +1, it has 4 O at 1.53 to 1.57 Å, where Si had 4 O at 1.64 Å. At a charge of −1, it has 3 O at 1.60 to 1.66 Å, where Si had 4 O at 1.64 Å (of which 1 O is now 3.32 Å away), and lies 1.2 Å off the site.", "At a charge of −1, DD-RSH-CAM leaves a force of 0.8 eV/Å, net of any in the perfect cell, on an atom, so that state might gain up to some tenths of an eV by relaxing.", "Much of the conduction-band bottom lies on La, whose 4f levels r²SCAN misplaces, so the defect's levels are less sure than usual."]}, "run_times": {"this_property": ["Our DFT code, r²SCAN DFPT permittivity and Born charges with their ground state (64 atoms, 16 k-points, further k-points of its own for the field's response): 5 s on one H100 GPU.", "Our DFT code, RPA@r²SCAN dielectric matrix at one q-point with its ground state (64 atoms, 1 k-point, 4,660 empty bands, 100 eV screening cutoff): 18 min on 16 vCPUs (AMD EPYC).", "Our DFT code, DD-RSH-CAM single point (64 atoms, 2×2×2 k-mesh): 7.4 min on 32 vCPUs (AMD EPYC).", "Our DFT code, DD-RSH-CAM's screened stand-in single point with band energies (64 atoms, 2×2×2 k-mesh, bands at 1 k-point): 8.8 min on 32 vCPUs (AMD EPYC).", "Our DFT code, r²SCAN single point (64 atoms, 2×2×2 k-mesh): 23 s on 4 vCPUs (AMD EPYC).", "Our DFT code, HSE06 single point with band energies (64 atoms, 2×2×2 k-mesh, bands at 1 k-point): 14 min on 32 vCPUs (AMD EPYC).", "Our DFT code, r²SCAN single point with band energies (64 atoms, 16 k-points, bands at 4 k-points): 23 s on 16 vCPUs (AMD EPYC).", "Our DFT code, r²SCAN DFPT Γ-point phonons, permittivity and Born charges with their ground state (64 atoms, 16 k-points, further k-points of its own for the field's response): 5.2 min on 16 vCPUs (AMD EPYC).", "pydefect, finite-size charge corrections, 22 runs: 2 to 3 s each on 4 vCPUs, summing to 54 s.", "Its runs, timed or not, include those on the perfect crystal, and the semilocal search for the defect's structures."]}}